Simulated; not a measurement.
{"formula": "LiH", "space_group": "Fm-3m", "property": "relaxed structure and ground state", "method": {"name": "BLYP", "program": "dft", "in_general": "The crystal is relaxed with density functional theory in a plane-wave PAW code, using BLYP, a GGA functional, with spin. DFT starts from a learned potential's guess (PET-MAD or PET-OMat) where that lies near the starting structure, and from the starting structure too where the guess goes far. A few collinear magnetic orders are tried wherever a moment survives, and the relaxation keeps the starting symmetry unless such an order lowers it. All this is at 0 K, for perfectly ordered crystals, without zero-point energy, spin–orbit coupling, a Hubbard U or long-range dispersion forces."}, "values": {"volume_Å3_per_atom": 8.15, "density_g_per_cm3": 0.81, "formation_energy_eV_per_atom": -0.483, "band_gap_eV": 3.44, "least_direct_gap_eV": 3.44, "magnetic_order": "none"}, "structure": {"cell": {"a": 4.026}, "sites": [["Li", "4a", 0, 0, 0], ["H", "4b", 0.5, 0.5, 0.5]], "relaxed_in": "BLYP", "starting_structure": "a measured one, of the deuterated compound, from the Crystallography Open Database", "before_relaxation": {"space_group": "Fm-3m", "cell": {"a": 4.074}, "sites": [["Li", "4a", 0, 0, 0], ["H", "4b", 0.5, 0.5, 0.5]]}}, "measured": ["Measured at an unlisted temperature: a = 4.074 Å (Wu et al., Acta Crystallographica B, 2007; COD 2102764). That crystal had deuterium in place of hydrogen. The relaxed volume is 3.5% smaller."], "notes_on_the_results": {"notes": ["Relaxed LiH: space group Fm-3m, 2 atoms in the primitive cell, 8.15 Å³ per atom, 0.81 g/cm³", "Neighbours: Li has 6 H at 2.01 Å [LiH₆ octahedron]. H has 6 Li at 2.01 Å. The shortest Li–Li distance is 2.85 Å.", "Formation energy: −0.483 eV per atom, from bcc Li (space group Im-3m) and H₂ molecules.", "Magnetism: no moments survive from a start with parallel spins.", "Band gap (BLYP): 3.44 eV, direct, at X."]}, "run_times": {"this_calculation": ["BLYP single point, 2 runs (2 atoms): 1 s (8×8×8 k-mesh, spin-polarised) and 1 s (13×13×13 k-mesh) on 4 vCPUs (Intel Xeon).", "BLYP relaxation (2 atoms, 8×8×8 k-mesh, 4 steps): 1 s on 4 vCPUs (Intel Xeon).", "BLYP single point with band energies, 2 runs (2 atoms, 8×8×8 k-mesh): 1 s (bands at 133 k-points) and 1 s (bands at 12 k-points) on 4 vCPUs (Intel Xeon).", "Together these used 20 vCPU-seconds."]}}